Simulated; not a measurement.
{"formula": "In2GeSe4", "space_group": "C2/m", "property": "Seebeck coefficient against doping and temperature", "of": {"carriers": "holes"}, "method": {"name": "Boltzmann equation at a constant relaxation time, on r²SCAN's bands with spin–orbit coupling and without rVV10", "program": "The DFT code and BoltzTraP2 26.3.1", "known_error": "In our tests on 18 doped crystals with gaps under 1 eV in r²SCAN, it missed 76 measured coefficients by 24 μV/K in the median, and nine in ten by under 100."}, "notes": ["BoltzTraP2 interpolated the bands from 591 k-points that symmetry leaves distinct, and misses further points near the edges by about 1 meV.", "The undoped values hang on the gap, and the coefficient above all on the assumption that electrons and holes have the same relaxation time. At 300 K they hold only for a perfect crystal, since a real one's defects can outnumber so few carriers.", "Each mass is that of one parabolic band with as many holes and the same conductivity or Seebeck coefficient. Those are of the holes alone, and count the undoped crystal's own among them.", "The values without an axis are for grains of all orientations side by side. In so low a symmetry the axes are the conductivity's principal ones, which are found anew at each doping and temperature.", "While one sign of carrier conducts, the coefficient depends on how the relaxation time changes with energy, and not on its length. The second set of values has scattering in proportion to the density of states, which in doped crystals missed measurements by more, nearly always falling short, and sometimes had the wrong sign.", "The highest power factor is sought among the dopings of 10¹⁷ to 10²¹ per cm³ that give the coefficient the carriers' own sign, and leave the Fermi level within 0.5 eV of the gap.", "Doping only moves the Fermi level in the static crystal's bands, which is crude at 10²¹ per cm³. Phonon drag and polarons are left out, and whether the crystal can be so doped or so heated isn't calculated."], "caution": "Some of these results are doubtful; see the notes after them.", "structure": {"cell": {"a": 14.169, "b": 3.993, "c": 6.787, "beta": 114.85}, "sites": [["In", "4i", 0.27, 0, 0.2872], ["Ge", "2a", 0, 0, 0], ["Se", "4i", 0.1206, 0, 0.4467], ["Se", "4i", 0.3637, 0, 0.0131]], "relaxed_in": "r²SCAN+rVV10", "starting_structure": "a calculated one from the Alexandria database"}, "values": {"net_doping_per_cm3": [1e+18, 1e+19, 1e+20, 1e+21], "seebeck_coefficient_microvolt_per_K": {"300 K": [486, 299, 129, 43], "600 K": [5, 280, 214, 80], "900 K": [-25, 44, 236, 107]}, "seebeck_coefficient_with_scattering_by_density_of_states_microvolt_per_K": {"300 K": [414, 242, 77, 8], "600 K": [-115, 144, 143, 34], "900 K": [-95, -54, 143, 58]}, "seebeck_coefficient_by_axis_microvolt_per_K": {"best conducting": {"300 K": [485, 299, 130, 36], "600 K": [8, 278, 210, 86], "900 K": [-9, 58, 231, 113]}, "second": {"300 K": [486, 296, 127, 47], "600 K": [97, 314, 214, 71], "900 K": [36, 106, 248, 98]}, "third": {"300 K": [484, 317, 140, 53], "600 K": [-234, 122, 227, 92], "900 K": [-213, -163, 193, 117]}}, "conductivity_over_relaxation_time_1e18_per_ohm_m_s": {"300 K": [0.084, 0.83, 7.7, 55], "600 K": [0.6, 0.91, 6.9, 53], "900 K": [2.8, 2.8, 6.6, 50]}, "conductivity_over_relaxation_time_by_axis_1e18_per_ohm_m_s": {"best conducting": {"300 K": [0.12, 1.2, 11, 76], "600 K": [0.86, 1.3, 9.9, 74], "900 K": [3.8, 3.8, 9.2, 71]}, "second": {"300 K": [0.12, 1.1, 10, 76], "600 K": [0.66, 1.2, 9.4, 72], "900 K": [3.2, 3.3, 8.9, 66]}, "third": {"300 K": [0.016, 0.15, 1.6, 14], "600 K": [0.27, 0.25, 1.5, 14], "900 K": [1.4, 1.2, 1.7, 13]}}, "undoped_seebeck_coefficient_microvolt_per_K": {"300 K": -106, "600 K": -48, "900 K": -33}, "undoped_seebeck_coefficient_with_scattering_by_density_of_states_microvolt_per_K": {"300 K": -329, "600 K": -146, "900 K": -99}, "undoped_seebeck_coefficient_by_axis_microvolt_per_K": {"best conducting": {"300 K": -144, "600 K": -43, "900 K": -16}, "second": {"300 K": 100, "600 K": 43, "900 K": 28}, "third": {"300 K": -426, "600 K": -267, "900 K": -218}}, "undoped_conductivity_over_relaxation_time_1e18_per_ohm_m_s": {"300 K": 0.013, "600 K": 0.6, "900 K": 2.8}, "undoped_conductivity_over_relaxation_time_by_axis_1e18_per_ohm_m_s": {"best conducting": {"300 K": 0.02, "600 K": 0.87, "900 K": 3.8}, "second": {"300 K": 0.013, "600 K": 0.65, "900 K": 3.2}, "third": {"300 K": 0.006, "600 K": 0.29, "900 K": 1.4}}, "undoped_carriers_of_each_sign_per_cm3": {"300 K": 6.1e+16, "600 K": 3.5e+18, "900 K": 1.9e+19}, "fermi_level_below_the_valence_band_top_eV": {"300 K": [-0.08, -0.02, 0.06, 0.27], "600 K": [-0.16, -0.1, 0.03, 0.25], "900 K": [-0.17, -0.15, -0.03, 0.23]}, "conductivity_mass_in_electron_masses": {"300 K": [0.34, 0.34, 0.37, 0.51], "600 K": [0.39, 0.39, 0.41, 0.53], "900 K": [0.44, 0.45, 0.46, 0.56]}, "seebeck_mass_in_electron_masses": {"300 K": [1.0, 1.0, 1.1, 1.4], "600 K": [1.1, 1.1, 1.2, 1.4], "900 K": [1.2, 1.2, 1.2, 1.3]}, "highest_power_factor_over_relaxation_time_1e10_W_per_m_K2_s": {"300 K": 13, "600 K": 38, "900 K": 62}, "doping_at_that_power_factor_per_cm3": {"300 K": 1e+20, "600 K": 4e+20, "900 K": 5e+20}, "seebeck_coefficient_at_that_power_factor_microvolt_per_K": {"300 K": 110, "600 K": 129, "900 K": 145}, "gap_of_these_bands_eV": 0.29}, "ground_state": {"method": "r²SCAN+rVV10", "program": "dft", "energy_above_hull_meV_per_atom": 64, "magnetic_order": "none"}, "notes_on_the_results": {"notes": ["The undoped crystal's own electrons and holes change the coefficient by 10 μV/K or more up to 10¹⁹ per cm³ at 600 K and up to 10²⁰ at 900 K, and the second set's often at heavier doping and lower temperature too. Those values, of which some even have their sign reversed, hang on the gap, and on giving electrons and holes the same relaxation time. r²SCAN usually makes a gap too narrow. HSE06 gives these bands a gap of 0.56 eV.", "The bands have a gap of 0.29 eV, against a gap of 0.29 eV without spin–orbit coupling.", "Within 0.3 eV of their top, the valence bands have maxima at a point near k = (0, 0.23, 0.5) (2 valleys) and at the zone-boundary point k = (1, 0, −0.5) (one valley, 0.01 eV lower). Here k is in the reciprocal axes of the conventional cell. Valleys with a barrier of under 15 meV between them count as one.", "The remaining notes are on the crystal's structure and ground state.", "In r²SCAN+rVV10, a gap as narrow as this crystal's is often half the real one, or less."]}, "run_times": {"this_property": ["r²SCAN single point, 2 runs (7 atoms): 5 s (60 k-points) and 7 s (240 k-points) on 4 vCPUs (AMD EPYC).", "r²SCAN single point with band energies, 4 runs (7 atoms, 135 k-points): from 10 s (bands at 79 k-points) to 28 s (bands at 204 k-points) on 4 vCPUs, summing to 66 s.", "r²SCAN+SOC single point with band energies, 2 runs (7 atoms, 120 k-points): 32 s (bands at 72 k-points) and 3.2 min (bands at 260 k-points) on 4 vCPUs.", "r²SCAN+SOC single point with band energies (7 atoms, 120 k-points, bands at 299 k-points): 4 s on one H100 GPU.", "BoltzTraP2, band interpolation and Boltzmann transport (7 atoms, 5 bands, 591 irreducible k-points): 6 s on 4 vCPUs (Intel Xeon).", "BoltzTraP2, band interpolation and search for valleys (7 atoms, 5 bands, 591 irreducible k-points): 5 s on 4 vCPUs (Intel Xeon).", "Together these used 21 vCPU-minutes and 4 s of an H100."]}}